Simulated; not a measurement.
{"formula": "TaVBr6", "space_group": "P-31m", "property": "altermagnetism and spin splitting", "method": {"name": "r²SCAN+U+rVV10 (U = 1 eV on V)", "program": "dft", "known_error": "Its classing of a given order agreed with a second analysis for all 137 antiferromagnets in our tests, so it is as sure as the calculated order and structure."}, "notes": ["These values belong to the calculated collinear order, which may well not be the real one, and another order would have others.", "The values leave out spin–orbit coupling.", "The remaining notes are on the crystal's structure and ground state.", "The magnetic orders were compared without spin–orbit coupling, which is strong on Ta, and can change which is lowest.", "r²SCAN+U+rVV10 can choose the wrong magnetic order, or give one to a crystal that really has none."], "caution": "The crystal's structure or ground state is in some doubt; see the notes after the results.", "values": {"is_altermagnet": false, "largest_spin_moment_within_a_sphere_μB": 2.4}, "structure": {"cell": {"a": 6.595, "c": 6.094}, "sites": [["Ta", "1a", 0, 0, 0], ["V", "1b", 0, 0, 0.5], ["Br", "6k", 0.318, 0, 0.2429]], "relaxed_in": "r²SCAN+U+rVV10 (U = 1 eV on V)", "starting_structure": "a calculated one, made by putting other elements into a structure from the Materials Project or the Crystallography Open Database and relaxing it with the learned potential PET-OMat"}, "ground_state": {"method": "r²SCAN+U+rVV10", "program": "dft", "energy_above_hull_meV_per_atom": 39, "magnetic_order": "antiferromagnetic", "kind_of_order_is_decided_in_this_method": false}, "notes_on_the_results": {"notes": ["In the calculated order, spins are parallel out to 6.09 Å, and opposed in 2/3 of the V–V pairs at 6.60 Å and in 2/3 at 8.98 Å. The real crystal's pattern can be another.", "It isn't an altermagnet, since a translation takes one spin's atoms to the other's, which makes the two spins' bands the same at every k-point. None of the orders that were searched is one.", "The remaining notes are on the crystal's structure and ground state.", "The magnetic order is undecided, since the lowest states are too close to rank with confidence.", "The crystal has moments on Ta, which has no U, and in our tests on such compounds the gap in r²SCAN+U+rVV10 was typically a third of HSE06's."]}}